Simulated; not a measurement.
{"formula": "Th4GeAsS2", "space_group": "P2/m", "property": "optical response and colour of a metal", "method": {"name": "r²SCAN+rVV10", "program": "dft", "known_error": "In our tests on 21 metals, its reflectance near 633 nm missed the measured one by 4 percentage points in the median, but by 19 to 28 in copper, TiN and AuAl₂, and in an earlier test by 38 in VN."}, "notes": ["The spectrum is that of independent particles, without local fields or spin–orbit coupling. The free electrons' damping isn't calculated, but taken as 0.1 eV. The transitions between bands are smeared by 0.1 eV, and their lifetimes, which would smooth peaks and dips, are left out.", "A reflectance is a flat surface's at normal incidence, and the colour is that of its mirror reflection in daylight. They and ε are means over polarisations. The film is free-standing and has that mean ε, and the sunlight is AM1.5G. The sphere is far smaller than the wavelength, and a value for a range is a mean over photon energy. The dip is the lowest clear local minimum from 390 to 750 nm, and its place is only rough.", "The lowest plasmon is taken as the first energy at which ε₁ rises through zero with an ε₂ under 2, or under 5 if that zero is sharp. The strongest peak of energy loss can lie far higher. Over 8 eV ε₁ often grazes zero, so the plasmon can be many eV wide, and another zero could have counted. Its energy hasn't been tested against measurement."], "values": {"unscreened_plasma_energy_of_free_electrons_eV": 4.13, "least_unscreened_plasma_energy_over_polarisations_eV": 4.01, "polarisation_of_plasmon_and_onset": "none, as they are those of the mean ε", "lowest_plasmon_eV": 13.68, "interband_onset_eV": null, "reflectance_percent": {"450 nm": 27, "550 nm": 34, "633 nm": 37, "650 nm": 38}, "permittivity_at_633_nm": {"ε1": 0.09, "ε2": 7.2}, "dip_in_reflectance": {"wavelength_nm": 440, "reflectance_percent": 27}, "interband_ε2": {"0.5 eV": 93, "0.75 eV": 35, "1 eV": 17, "1.25 eV": 11, "1.5 eV": 7.2, "2 eV": 7.2, "3 eV": 6.5, "5 eV": 7.6}, "colour_CIELAB": {"L*": 65, "a*": 1, "b*": 9, "C*": 9}, "sunlight_absorbed_by_an_opaque_piece_percent": 46, "daylight_through_a_10_nm_film_percent": 51, "width_of_hyperbolic_range_eV": 0.0, "absorption_of_a_small_sphere_in_water_um2_per_um3": {"400 to 700 nm": 22, "700 to 1350 nm": 12}, "mean_interband_ε2_from_800_to_2500_nm": 26}, "structure": {"cell": {"a": 7.113, "b": 4.183, "c": 7.251, "beta": 109.83}, "sites": [["Th", "2m", 0.2594, 0, 0.7557], ["Th", "2n", 0.258, 0.5, 0.2503], ["Ge", "1a", 0, 0, 0], ["As", "1f", 0, 0.5, 0.5], ["S", "1e", 0.5, 0.5, 0], ["S", "1g", 0.5, 0, 0.5]], "relaxed_in": "r²SCAN+rVV10", "starting_structure": "a calculated one from the Alexandria database"}, "ground_state": {"method": "r²SCAN+rVV10", "program": "dft", "energy_above_hull_meV_per_atom": 3, "magnetic_order": "none"}, "notes_on_the_results": {"notes": ["The free electrons' plasma energy is 4.13 eV (4.2 at 15° from c, 4.2 along b and 4.0 at 35° from a). The mean ε₁ first rises through zero at 1.95 eV, but with an ε₂ of 7.2 that is too damped to count as a plasmon. The lowest zero that is sharp, or has little loss, is the plasmon at 13.68 eV.", "Up to 8 eV, the mean ε₂ of the transitions between bands has local peaks of 9.7 at 3.6 eV and 8.9 at 7.2 eV. It is already over 1 at 0.3 eV, the lowest energy that is looked at, so no onset is given. A clear window, in which it stays under 1 just above the plasmon, is looked for only where the plasmon lies under 5 eV.", "At 633 nm, by axis, ε is −0.60 + 7.2i along b, 0.15 + 7.5i nearly perpendicular to the bc plane and 0.73 + 7.1i at 6° from c. Depending on the polarisation, the reflectance runs from 34 to 39%, a contrast of 4 points by the unrounded values.", "Between 0.5 and 5 eV, a small sphere of it in water absorbs with its most prominent peak at 1.68 eV, where its cross-section for each volume is 26 μm² per μm³ and ε is −3.2 + 5.8i for the polarisation that absorbs most. By 5 eV that cross-section has risen further, to 48. The sphere's plasmon needs ε₁ near −3.5 and a small ε₂.", "From 1.89 eV to 2.15 eV, ε₁ is negative for one polarisation and positive for another, and that is the widest of several such stretches. But to count as hyperbolic it has to be larger in size than ε₂ in both, and no such range is 0.05 eV wide. Within that stretch it comes nearest at 1.95 eV, where ε is −0.66 + 7.2i along b and 0.65 + 7.0i at 6° from c."]}, "run_times": {"this_property": ["r²SCAN+rVV10 single point with independent-particle optics (8 atoms, 288 k-points, 72-point k-mesh for the optics, 151 bands, k·p interpolation between the k-points): 52 s on 16 vCPUs (Intel Xeon)."]}}